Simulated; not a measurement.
{"what": "the Al 2p, Si 2p and O 1s XPS lines at a defect", "defect": "a vacancy of O", "passivant": "2 Al in place of Hf and Zr beside it", "place": "0.3 Å into the orthorhombic Hf₀.₅Zr₀.₅O₂ from interface 1, orthorhombic Hf₀.₅Zr₀.₅O₂(100) under amorphous SiO₂", "stack": "orthorhombic Hf₀.₅Zr₀.₅O₂(100) on amorphous SiO₂", "series": ["XPS lines: the passivants of one O vacancy (at O233, a vacancy of O) in a stack of orthorhombic Hf₀.₅Zr₀.₅O₂(100) on amorphous SiO₂, by the passivant"], "model": "The clean cell has 261 atoms and is 11.3 × 11.3 Å in the plane. It repeats 13 Å of orthorhombic Hf₀.₅Zr₀.₅O₂ and 13 Å of amorphous SiO₂, with no vacuum. The periodic stack has 13 Å of orthorhombic Hf₀.₅Zr₀.₅O₂(100), at its own lattice, and 13 Å of amorphous SiO₂, with two abrupt interfaces and no hydrogen. The crystal's longest axis is normal to the interfaces, so it is polarised along them, and not across them. The glass was melted and quenched between the crystal's faces, with springs to keep the crystal whole, on the learned potential NEP89, and then annealed on the learned potential PET-MAD, while a restraint kept the layers from polarising along the normal. This one was chosen from 8 that r²SCAN relaxed, by their energies, gaps, built-in fields and odd coordinations. It was made with Hf, of which Zr then replaced half, in an ordered pattern. r²SCAN aged it by keeping whichever of 252 local disturbances lowered it, and relaxed its atoms and its period. It is one model of many possible local structures.", "method": "XPS binding energies by ΔSCF in VASP 6.6.1, with plane waves to 420 eV and PAW potentials, in the screened hybrid HSE06, the meta-GGA r²SCAN and the GGA PBEsol, each self-consistent. A binding energy is the total energy with one core electron taken from one atom, less the ground state's, with the atoms held. The valence electrons relax about the hole. The hole is spherical and has no spin, and the other core electrons are frozen, so there are no multiplets, spin–orbit splittings, satellites or widths. The structures were relaxed beforehand in our DFT code's HSE06. The runs have the one k-point (¼, ¼, ¼). The electron leaves the cell, and the hole's periodic images are removed by this study's own solution of Komsa and Pasquarello's model, with the layers' calculated optical permittivities. That leaves a lone hole at its nearest interface, with the thick layer on each side going on for ever, and with any layer of under 8.5 Å between them as it is. No layer has free carriers. The defect has the lowest form that a search found near its site, from starts that were built by rule or proposed by learned potentials. It's named as it was built, and its bonds show what it became. Only a few of the added and near atoms have a hole. Most near ones were picked for a bond to an added atom or for the largest change of their potential in our DFT code, so they aren't typical. Each charge has the spin that a search for lower electronic states found in our DFT code, and keeps it with the hole. Of the charges that stayed at the defect, those given are up to three that HSE06 has lowest as the Fermi level crosses the gap of orthorhombic Hf₀.₅Zr₀.₅O₂, with the one at its top, and the neutral one of a bare O vacancy. None under −4 was tried, and those over +4 only for some impurities and added protons. The defect's own images are removed by that model too, with static permittivities, and its cell is lined up with the clean stack at the far atoms. The PAW files are Al_GW, Hf_sv_GW, O, Si_GW and Zr_sv. VASP's warning from BRMIX comes once, as a charged cell's run starts from neutral atoms' densities, and is harmless there. Where mixing didn't settle, a run went on by direct minimisation, and any error from FEXCP is that first try's.", "known_errors": "Against measurements, this study's HSE06 values (r²SCAN's at metals) were off on average by 0.32 eV (28.4%) in 55 shifts of atoms at interfaces or defects (with the right sign in 50 of the 51 of 0.3 eV or more), 0.33 eV (12.1%) in 16 shifts between layers (with the right sign in 16 of the 16 of 0.3 eV or more) and 0.42 eV (42% of a typical shift of 1 eV) in 38 lines counted from another element's or from a metal's Fermi level. Our marks are 25% with nine right signs in ten for each of the first two groups, and 0.5 eV for the third. By those, the first misses. Without GeO₂'s values, whose miss led us to change Ge's PAW file, the first group was 0.29 eV (26.6%) off, and the first misses. 49 more measured values have no calculated one. A measured peak's assignment to a bonding is itself often inferred, and some were measured on another shell, as Ga's and Ge's 3d. Of the shifts in the first two groups, Si's 36 were 0.20 eV (10.8%) off; O's 12 were 0.50 eV (32.1%) off. As a test of the frozen core, HSE06's shifts between gas molecules were set against all-electron ΔSCF in PySCF: Al 2p was, on average over 2 shifts, 0.15 eV (12%) off; Si 2p was, on average over 5 shifts, 0.26 eV (12%) too large; O 1s was, on average over 15 shifts, 0.02 eV (1%) off. In r²SCAN, a cell of twice the area moved six shifts in three clean stacks by up to 0.04 eV (4% of a shift of 1 eV), and a 4 × 4 mesh of k-points by up to 0.01. A shift between two layers includes this model's interface dipole. Its error can only be judged from the band offsets, which have the functional's own error too. Over this study's defects the size checks average 0.02, 0.03 and 0.07 eV at charges 0, ±1 and ±2 (about 9, 3 and 6% of the initial-state changes), though far-reaching forms have none. At ±3 and ±4, where few have one, the correction for the defect's images averages 0.4 eV (25%). No higher charge has one, so those are the least sure. ", "notes": ["With the defect in charge +2, some of its carriers may lie in one of the stack's own traps, and not on the defect.", "A hole and its periodic images can pull an empty level under the filled ones, and the lowest state then has electrons in that level, which sudden photoemission need not put there. Where that happened or was likely, or the run didn't settle, the value is instead that of the state which direct minimisation reaches from the ground state's orbitals, with no empty bands, of which VASP warns. That is so in r²SCAN for O243 in charge +2.", "No value is given where the hole pulls an empty level under the filled ones, and draws electrons into it, which sudden photoemission need not do. That is so in PBEsol for O243 in charge +2."], "conventions": "A shift is positive where the binding energy is higher, and counts from a layer's mean line in the clean stack: Si 2p from that of the amorphous SiO₂ and O 1s from that of the orthorhombic Hf₀.₅Zr₀.₅O₂. A mean line is that of the layer's regular inner atoms, with their mean initial state and the mean screening of up to three of them. A shift's initial-state part is that of the core's Kohn–Sham level in the ground state, and its final-state part is the rest, which comes from how the hole is screened. Each binding energy is calculated as a difference from the same line in a gas, and put on an absolute scale by the measured Al 2p at 79.33 eV in Al(C₅H₇O₂)₃ (as given in Schaaf, Lawrence Berkeley Laboratory preprint LBL-4176, 1975, on an old scale that is probably about 0.2 eV low), Si 2p at 107.3 eV in SiH₄ (as given in Ozaki, arXiv:1607.05544, 2016) and O 1s at 539.9 eV in H₂O (as given in Huang, J. Chem. Theory Comput., 20, 7990, 2024). A shift uses no measured value. The valence edge of orthorhombic Hf₀.₅Zr₀.₅O₂ is its bulk's, at the layer's middle in the clean stack, in each functional's own bands, and a crystal's includes spin–orbit coupling. Its distance from this cell's last filled level is our DFT code's, with r²SCAN's for PBEsol. A measurement from the Fermi level is higher by that level's height over the edge. An IAO charge is an atom's charge in our DFT code's intrinsic atomic orbitals, in HSE06, without the hole. Atoms keep their numbers in the clean stack. A depth counts from the plane that divides two layers, which an interface's own atoms can lie on either side of. Interface 1 is orthorhombic Hf₀.₅Zr₀.₅O₂(100) under amorphous SiO₂. Interface 2 is orthorhombic Hf₀.₅Zr₀.₅O₂(100) over amorphous SiO₂. Added atoms follow the last. A change is an atom's binding energy with the defect, less its own in the clean stack. Places in Å count from the defect's centre, with z across the layers.", "mean_lines_of_the_clean_stack": [{"line": "O 1s", "layer": "orthorhombic Hf₀.₅Zr₀.₅O₂", "inner_atoms": 46, "of_which_a_hole_counts_in_the_mean": 3, "shift_eV": "the zero", "O 1s binding energy from the valence edge of orthorhombic Hf₀.₅Zr₀.₅O₂, eV": {"HSE06": 527.29, "r²SCAN": 527.99, "PBEsol": 528.4}, "standard_deviation_of_their_initial_state_shifts_in_PBEsol_eV": 0.2, "slope_of_the_layer's_initial_state_shifts_along_z_in_PBEsol_eV_per_nm": 0.14, "part of the line that is screening by the other layers, in the continuum model, eV": 0.05}, {"line": "Si 2p", "layer": "amorphous SiO₂", "inner_atoms": 22, "of_which_a_hole_counts_in_the_mean": 3, "shift_eV": "the zero", "Si 2p binding energy from the valence edge of orthorhombic Hf₀.₅Zr₀.₅O₂, eV": {"HSE06": 100.08, "r²SCAN": 100.8, "PBEsol": 100.9}, "standard_deviation_of_their_initial_state_shifts_in_PBEsol_eV": 0.19, "slope_of_the_layer's_initial_state_shifts_along_z_in_PBEsol_eV_per_nm": -0.28, "part of the line that is screening by the other layers, in the continuum model, eV": -0.11}, {"line": "O 1s", "layer": "amorphous SiO₂", "inner_atoms": 40, "of_which_a_hole_counts_in_the_mean": 3, "shift_eV": {"HSE06": 1.84, "r²SCAN": 1.93, "PBEsol": 1.84}, "O 1s binding energy from the valence edge of orthorhombic Hf₀.₅Zr₀.₅O₂, eV": {"HSE06": 529.13, "r²SCAN": 529.92, "PBEsol": 530.24}, "standard_deviation_of_their_initial_state_shifts_in_PBEsol_eV": 0.16, "slope_of_the_layer's_initial_state_shifts_along_z_in_PBEsol_eV_per_nm": -0.28, "part of the line that is screening by the other layers, in the continuum model, eV": -0.11}], "the_same_atoms_in_the_clean_stack": [{"atom": "Si169", "place": "0.4 Å into the amorphous SiO₂ from interface 1", "bonds_angstrom": {"O254": 1.568, "O233": 1.604, "O214": 1.607, "O242": 1.668}, "iao_charge": 1.77, "Si 2p shift, eV": {"HSE06": -0.09, "r²SCAN": -0.15, "PBEsol": -0.18}, "parts_of_PBEsol's_shift_eV": {"initial_state": 0.33, "final_state": -0.51}}, {"atom": "O243", "place": "0.4 Å into the orthorhombic Hf₀.₅Zr₀.₅O₂ from interface 1", "bonds_angstrom": {"Hf46": 1.934, "Zr42": 1.947}, "bond_angles_degrees": [121], "iao_charge": -0.7, "O 1s shift, eV": {"HSE06": -0.6, "r²SCAN": -0.53, "PBEsol": -0.52}, "parts_of_PBEsol's_shift_eV": {"initial_state": -0.59, "final_state": 0.07}}], "with_the_defect": [{"charge": "+2", "net_spin_moment_mu_B": 0, "place": "1.2 Å into the orthorhombic Hf₀.₅Zr₀.₅O₂ from interface 1", "new_bonds_angstrom": {"O97–Al263": 1.81, "O98–O243": 1.45, "O103–Al262": 2.02, "O103–Al263": 1.89, "O117–Al262": 1.86, "O121–Al262": 1.83, "O126–Al263": 1.79, "O135–Si169": 1.63, "O225–Al262": 1.77, "O243–Al262": 1.98, "O250–Al263": 1.76}, "broken_bonds_angstrom": {"Zr45–O225": 3.26, "Hf50–O135": 2.97}, "atoms_with_a_hole": [{"atom": "Al262", "which": "added", "place": "1.5 Å into the orthorhombic Hf₀.₅Zr₀.₅O₂ from interface 1", "bonds_angstrom": {"O225": 1.773, "O121": 1.829, "O117": 1.863, "O243": 1.976, "O103": 2.02}, "iao_charge": 1.25, "Al 2p binding energy from the valence edge of orthorhombic Hf₀.₅Zr₀.₅O₂, eV": {"HSE06": 72.34, "r²SCAN": 72.99, "PBEsol": 73.21}}, {"atom": "Al263", "which": "added", "place": "1.6 Å into the orthorhombic Hf₀.₅Zr₀.₅O₂ from interface 1", "bonds_angstrom": {"O250": 1.763, "O126": 1.793, "O97": 1.812, "O103": 1.886}, "iao_charge": 1.27, "Al 2p binding energy from the valence edge of orthorhombic Hf₀.₅Zr₀.₅O₂, eV": {"HSE06": 72.41, "r²SCAN": 73.05, "PBEsol": 73.26}}, {"atom": "Si169", "which": "3.5 Å from the defect's centre", "place": "0.9 Å into the amorphous SiO₂ from interface 1", "bonds_angstrom": {"O254": 1.565, "O214": 1.621, "O135": 1.63, "O242": 1.664}, "iao_charge": 1.78, "Si 2p shift, eV": {"HSE06": 0.57, "r²SCAN": 0.49, "PBEsol": 0.41}, "parts_of_PBEsol's_shift_eV": {"initial_state": 0.82, "final_state": -0.41}, "change_eV": {"HSE06": 0.65, "r²SCAN": 0.64, "PBEsol": 0.59}, "parts_of_PBEsol's_change_eV": {"initial_state": 0.49, "final_state": 0.1}}, {"atom": "O243", "which": "bonded to the added Al", "place": "1.6 Å into the orthorhombic Hf₀.₅Zr₀.₅O₂ from interface 1", "bonds_angstrom": {"O98": 1.448, "Al262": 1.976, "Zr42": 2.073}, "bond_angles_degrees": [83, 106, 159], "iao_charge": -0.4, "O 1s shift, eV": {"HSE06": 3.04, "r²SCAN": 2.9}, "change_eV": {"HSE06": 3.64, "r²SCAN": 3.43}}], "near_atoms_angstrom": {"O103": [0.14, 0.13, -1.16], "Al262": [-1.6, -0.5, -0.35], "Al263": [1.88, 0.09, -0.45], "O225": [-1.48, -1.2, 1.28], "O126": [1.8, -1.69, -0.68], "O117": [-1.2, -1.97, -1.42], "O121": [-2.52, 1.04, -0.69], "O250": [2.82, 0.13, 1.04], "O119": [1.07, 2.49, -1.43], "Hf40": [0.65, -1.6, -2.54], "O242": [1.39, 2.48, 1.49], "O214": [-0.9, 3.01, 0.7], "O254": [-0.75, 1.62, 2.89], "O97": [2.89, 0.74, -1.81], "Si169": [-0.12, 2.81, 2.1], "O243": [-3.4, -1.31, -0.44], "Si177": [-1.78, -2.56, 2.11], "O83": [-2.05, 0.55, -3.28], "O98": [-3.77, -1.3, -1.84], "Si175": [4.05, -0.48, 1.91], "Zr33": [4.17, -0.48, -2.89]}, "PBEsol's initial-state changes of the near atoms' lines, with no hole, eV": {"O103 1s": 0.67, "O225 1s": 0.15, "O126 1s": 0.1, "O117 1s": 0.26, "O121 1s": 0.18, "O250 1s": 0.25, "O119 1s": 0.24, "Hf40 4f": 0.57, "O242 1s": -0.14, "O214 1s": 0.48, "O254 1s": 0.4, "O97 1s": 0.16, "Si169 2p": 0.49, "O243 1s": 3.04, "Si177 2p": 0.38, "O83 1s": 0.39, "O98 1s": 2.76, "Si175 2p": 0.6, "Zr33 3d": 0.27}}, {"charge": "0", "net_spin_moment_mu_B": 0, "place": "1.1 Å into the orthorhombic Hf₀.₅Zr₀.₅O₂ from interface 1", "new_bonds_angstrom": {"Hf50–O92": 2.78, "O97–Al263": 1.81, "O103–Al263": 1.83, "O117–Al262": 1.85, "O121–Al262": 1.82, "O126–Al263": 1.79, "O135–Si169": 1.63, "O225–Al262": 1.82, "O243–Al262": 1.74, "O250–Al263": 1.77}, "broken_bonds_angstrom": {"Hf50–O135": 3.06}, "atoms_with_a_hole": [{"atom": "Al262", "which": "added", "place": "1.3 Å into the orthorhombic Hf₀.₅Zr₀.₅O₂ from interface 1", "bonds_angstrom": {"O243": 1.741, "O225": 1.817, "O121": 1.823, "O117": 1.852}, "iao_charge": 1.27, "Al 2p binding energy from the valence edge of orthorhombic Hf₀.₅Zr₀.₅O₂, eV": {"HSE06": 71.38, "r²SCAN": 72.07, "PBEsol": 72.37}}, {"atom": "Al263", "which": "added", "place": "1.7 Å into the orthorhombic Hf₀.₅Zr₀.₅O₂ from interface 1", "bonds_angstrom": {"O250": 1.768, "O126": 1.79, "O97": 1.81, "O103": 1.826}, "iao_charge": 1.28, "Al 2p binding energy from the valence edge of orthorhombic Hf₀.₅Zr₀.₅O₂, eV": {"HSE06": 71.79, "r²SCAN": 72.47, "PBEsol": 72.75}}, {"atom": "Si169", "which": "3.5 Å from the defect's centre", "place": "0.9 Å into the amorphous SiO₂ from interface 1", "bonds_angstrom": {"O254": 1.575, "O214": 1.617, "O135": 1.63, "O242": 1.65}, "iao_charge": 1.78, "Si 2p shift, eV": {"HSE06": 0.19, "r²SCAN": 0.13, "PBEsol": 0.09}, "parts_of_PBEsol's_shift_eV": {"initial_state": 0.47, "final_state": -0.38}, "change_eV": {"HSE06": 0.28, "r²SCAN": 0.28, "PBEsol": 0.27}, "parts_of_PBEsol's_change_eV": {"initial_state": 0.15, "final_state": 0.12}}, {"atom": "O243", "which": "bonded to the added Al", "place": "0.5 Å into the orthorhombic Hf₀.₅Zr₀.₅O₂ from interface 1", "bonds_angstrom": {"Al262": 1.741, "Zr42": 1.886}, "bond_angles_degrees": [127], "iao_charge": -0.8, "O 1s shift, eV": {"HSE06": -0.87, "r²SCAN": -0.78, "PBEsol": -0.77}, "parts_of_PBEsol's_shift_eV": {"initial_state": -1.15, "final_state": 0.38}, "change_eV": {"HSE06": -0.28, "r²SCAN": -0.25, "PBEsol": -0.25}, "parts_of_PBEsol's_change_eV": {"initial_state": -0.57, "final_state": 0.32}}], "near_atoms_angstrom": {"O103": [0.57, 0.29, -1.55], "Al262": [-1.98, -0.68, -0.14], "O225": [-0.98, -1.46, 1.16], "Al263": [2.12, 0.18, -0.59], "O117": [-1.16, -1.75, -1.42], "O126": [1.96, -1.6, -0.75], "O121": [-2.43, 1.0, -0.67], "O250": [2.93, 0.22, 0.97], "Hf40": [0.77, -1.45, -2.64], "O214": [-0.74, 3.12, 0.65], "O119": [1.23, 2.66, -1.5], "O242": [1.55, 2.56, 1.44], "O254": [-0.58, 1.68, 2.83], "Si169": [0.05, 2.89, 2.05], "Zr45": [-0.42, -3.54, -0.45], "O243": [-3.43, -1.33, 0.57], "Si177": [-1.58, -2.64, 2.11], "O97": [3.17, 0.92, -1.86], "O98": [-3.7, -1.17, -2.05], "Si175": [4.19, -0.39, 1.81], "Zr42": [-5.14, -1.39, -0.21]}, "PBEsol's initial-state changes of the near atoms' lines, with no hole, eV": {"O103 1s": -0.2, "O225 1s": -0.18, "O117 1s": -0.11, "O126 1s": -0.3, "O121 1s": -0.06, "O250 1s": -0.18, "Hf40 4f": 0.02, "O214 1s": 0.21, "O119 1s": -0.17, "O242 1s": -0.6, "O254 1s": 0.16, "Si169 2p": 0.15, "Zr45 3d": 0.0, "O243 1s": -0.57, "Si177 2p": 0.04, "O97 1s": -0.24, "O98 1s": -0.32, "Si175 2p": 0.06, "Zr42 3d": -0.43}}, {"charge": "−2", "net_spin_moment_mu_B": 0, "place": "1.0 Å into the orthorhombic Hf₀.₅Zr₀.₅O₂ from interface 1", "new_bonds_angstrom": {"O97–Al263": 1.96, "O103–Al263": 1.9, "O117–Al262": 1.84, "O121–Al262": 1.82, "O126–Al263": 1.83, "Si169–Al263": 2.53, "O225–Al262": 1.82, "O243–Al262": 1.74, "O250–Al263": 1.84}, "atoms_with_a_hole": [{"atom": "Al262", "which": "added", "place": "1.2 Å into the orthorhombic Hf₀.₅Zr₀.₅O₂ from interface 1", "bonds_angstrom": {"O243": 1.738, "O225": 1.82, "O121": 1.825, "O117": 1.837}, "iao_charge": 1.24, "Al 2p binding energy from the valence edge of orthorhombic Hf₀.₅Zr₀.₅O₂, eV": {"HSE06": 70.94, "r²SCAN": 71.65, "PBEsol": 71.97}}, {"atom": "Al263", "which": "added", "place": "1.5 Å into the orthorhombic Hf₀.₅Zr₀.₅O₂ from interface 1", "bonds_angstrom": {"O126": 1.83, "O250": 1.837, "O103": 1.898, "O97": 1.961, "Si169": 2.526}, "iao_charge": 0.97, "Al 2p binding energy from the valence edge of orthorhombic Hf₀.₅Zr₀.₅O₂, eV": {"HSE06": 70.65, "r²SCAN": 71.35, "PBEsol": 71.72}}, {"atom": "Si169", "which": "bonded to the added Al", "place": "at interface 1", "bonds_angstrom": {"O254": 1.63, "O242": 1.698, "O214": 1.701, "Al263": 2.526}, "iao_charge": 1.16, "Si 2p shift, eV": {"HSE06": -2.09, "r²SCAN": -2.16, "PBEsol": -1.95}, "parts_of_PBEsol's_shift_eV": {"initial_state": -1.06, "final_state": -0.89}, "change_eV": {"HSE06": -2.01, "r²SCAN": -2.01, "PBEsol": -1.77}, "parts_of_PBEsol's_change_eV": {"initial_state": -1.39, "final_state": -0.38}}, {"atom": "O243", "which": "bonded to the added Al", "place": "0.5 Å into the orthorhombic Hf₀.₅Zr₀.₅O₂ from interface 1", "bonds_angstrom": {"Al262": 1.738, "Zr42": 1.885}, "bond_angles_degrees": [126], "iao_charge": -0.8, "O 1s shift, eV": {"HSE06": -1.23, "r²SCAN": -1.13, "PBEsol": -1.09}, "parts_of_PBEsol's_shift_eV": {"initial_state": -1.5, "final_state": 0.41}, "change_eV": {"HSE06": -0.64, "r²SCAN": -0.6, "PBEsol": -0.56}, "parts_of_PBEsol's_change_eV": {"initial_state": -0.91, "final_state": 0.35}}], "near_atoms_angstrom": {"O103": [0.56, 0.29, -1.79], "Si169": [0.38, 1.57, 1.05], "Al263": [1.91, 0.24, -0.47], "Al262": [-1.86, -0.74, -0.2], "O225": [-0.85, -1.51, 1.1], "O117": [-1.08, -1.81, -1.47], "O126": [1.89, -1.57, -0.78], "O121": [-2.37, 0.93, -0.73], "O254": [-0.35, 1.33, 2.48], "O214": [-0.6, 2.8, 0.42], "Hf40": [0.82, -1.46, -2.73], "O250": [3.12, 0.12, 0.91], "O242": [1.7, 2.61, 1.3], "O119": [1.19, 2.79, -1.53], "O243": [-3.31, -1.39, 0.52], "Zr45": [-0.27, -3.61, -0.51], "Si177": [-1.43, -2.7, 2.04], "O97": [3.13, 0.94, -1.83], "O134": [-1.81, -3.85, 0.91], "O98": [-3.65, -1.19, -2.11], "Zr42": [-5.03, -1.39, -0.26]}, "PBEsol's initial-state changes of the near atoms' lines, with no hole, eV": {"O103 1s": -0.82, "Si169 2p": -1.39, "O225 1s": -0.57, "O117 1s": -0.48, "O126 1s": -0.59, "O121 1s": -0.41, "O254 1s": -1.01, "O214 1s": -0.7, "Hf40 4f": -0.42, "O250 1s": -0.85, "O242 1s": -1.46, "O119 1s": -0.88, "O243 1s": -0.91, "Zr45 3d": -0.17, "Si177 2p": -0.33, "O97 1s": -0.63, "O134 1s": -0.23, "O98 1s": -0.58, "Zr42 3d": -0.68}}], "agreement_of_the_functionals_on_the_changes": {"margin": 0.1, "all methods": {"on_each_atom's_sign": {"agree": 6, "disagree": 0}, "on_each_pair's_order": {"agree": 15, "disagree": 0}}, "r²SCAN against HSE06": {"on_each_atom's_sign": {"agree": 6, "disagree": 0}, "on_each_pair's_order": {"agree": 15, "disagree": 0}, "mean_difference": -0.025, "mean_absolute_difference_as_percent_of_the_mean_size": 3.9, "mean_absolute_difference_in_changes_between_atoms_as_percent_of_their_mean_size": 4.2}, "PBEsol against HSE06": {"on_each_atom's_sign": {"agree": 5, "disagree": 0}, "on_each_pair's_order": {"agree": 10, "disagree": 0}, "mean_difference": 0.056, "mean_absolute_difference_as_percent_of_the_mean_size": 10.9, "mean_absolute_difference_in_changes_between_atoms_as_percent_of_their_mean_size": 11.1}}, "median minutes for one hole on 32 CPUs, with each functional starting from the last one's orbitals": {"PBEsol": 6.6, "r²SCAN": 7.1, "HSE06": 42.1}, "run_times": ["single points of the ground state in VASP, in PBEsol, then r²SCAN, then HSE06, 4 runs (260 to 261 atoms): 4,001 to 6,824 s each on 32 vCPUs (AMD EPYC, Intel Xeon).", "single points with a core hole in VASP, in PBEsol, then r²SCAN, then HSE06, 23 runs (260 to 261 atoms): 2,404 to 8,399 s each on 32 vCPUs (AMD EPYC, Intel Xeon).", "single points with a core hole and no empty bands in VASP, from PBEsol's ground state, in PBEsol, then r²SCAN (260 atoms): 1,019 s on 32 vCPUs (Intel Xeon)."]}